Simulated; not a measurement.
{"formula": "Re6IrPd", "space_group": "P-6m2", "property": "plasma frequency and Fermi velocity", "method": {"name": "r²SCAN", "program": "The DFT code and BoltzTraP2 26.3.1", "known_error": "In our tests on 28 metals, its plasma frequencies missed the measured ones by 13% in the median and were mostly too high, most of all in the magnets Fe and FeSn, at 1.7 and 2.6 times the measured."}, "notes": ["BoltzTraP2 interpolated the bands from 363 irreducible k-points. The sums over the Fermi surface are at 300 K, without spin–orbit coupling. The plasma frequency is Drude's, unscreened. All electrons are taken to have one mean free path λ, which isn't calculated. Correlations that make electrons heavier are left out."], "values": {"plasma_frequency_eV": 4.63, "rms_fermi_velocity_1e5_m_per_s": 4.87, "resistivity_times_mean_free_path_1e-16_ohm_m2": 12.3, "lowest_plasma_frequency_eV": 4.57, "highest_plasma_frequency_eV": 4.75, "resistivity_times_mean_free_path_along_best_axis_1e-16_ohm_m2": 12.1, "resistivity_times_mean_free_path_along_worst_axis_1e-16_ohm_m2": 12.5}, "structure": {"cell": {"a": 5.534, "c": 4.385}, "sites": [["Re", "3j", 0.5061, 0.4939, 0], ["Re", "3k", 0.8263, 0.1737, 0.5], ["Ir", "1a", 0, 0, 0], ["Pd", "1d", "1/3", "2/3", 0.5]], "relaxed_in": "r²SCAN", "starting_structure": "a calculated one from the Open Quantum Materials Database"}, "ground_state": {"method": "r²SCAN", "program": "dft", "energy_above_hull_meV_per_atom": 0, "magnetic_order": "none"}, "notes_on_the_results": {"notes": ["The plasma frequency is 4.57 eV in the ab plane and 4.75 along c, with a root mean square of 4.63. On their own k-mesh, these sums have 0.50 states per eV and atom at the Fermi level.", "The resistivity times λ is 12.5 × 10⁻¹⁶ Ω m² in the ab plane and 12.1 along c, with a harmonic mean of 12.3."]}, "run_times": {"this_property": ["r²SCAN single point with band energies, 2 runs (8 atoms, 441 k-points): 24 s (bands at 72 k-points) and 41 s (bands at 152 k-points) on 4 vCPUs (Intel Xeon).", "r²SCAN single point with band energies, 3 runs (8 atoms, 441 k-points): from 10 s (bands at 320 k-points) to 20 s (bands at 363 k-points) on 16 vCPUs, summing to 50 s.", "BoltzTraP2, band interpolation and Boltzmann transport, 3 runs (8 atoms, 8 bands): from 7 s (72 irreducible k-points) to 15 s (363 irreducible k-points) on 4 vCPUs (AMD EPYC), summing to 31 s.", "Together these used 20 vCPU-minutes."]}}